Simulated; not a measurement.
{"formula": "CsRbAgAs", "space_group": "P2_1/m", "property": "electric field gradients and quadrupole couplings", "method": {"name": "r²SCAN+rVV10", "program": "dft", "known_error": "In our tests on 74 crystals, 83 quadrupole couplings of various elements lay typically 10% from the measured ones, and within 25% four times in five, though small ones can be far off."}, "notes": ["The gradients are for atoms at rest. Vzz is the tensor's principal value of largest size. A coupling is the size of eQVzz/h, for the isotope's tabulated quadrupole moment Q (Stone, IAEA, INDC(NDS)-0833, 2021).", "The remaining notes are on the crystal's structure and ground state.", "The gap in r²SCAN+rVV10 is typically 20 to 30% too narrow, by our tests."], "values": {"sites": {"Cs": {"Vzz_1e21_V_per_m2": -7.39, "asymmetry": 0.27, "isotope": "133Cs", "quadrupole_coupling_size_MHz": 0.613, "highest_NQR_line_MHz": 0.13}, "Rb": {"Vzz_1e21_V_per_m2": -2.29, "asymmetry": 0.52, "isotope": "87Rb", "quadrupole_coupling_size_MHz": 7.4, "highest_NQR_line_MHz": 3.86}, "Ag": {"Vzz_1e21_V_per_m2": -21.2, "asymmetry": 0.1}, "As": {"Vzz_1e21_V_per_m2": -7.19, "asymmetry": 0.65, "Vzz_axis": "at 82° to its shortest bond (to Ag)", "isotope": "75As", "quadrupole_coupling_size_MHz": 54.1, "highest_NQR_line_MHz": 28.9}}}, "structure": {"cell": {"a": 6.487, "b": 6.218, "c": 6.991, "beta": 106.41}, "sites": [["Cs", "2e", 0.4535, 0.25, 0.8194], ["Rb", "2e", 0.8051, 0.25, 0.4915], ["Ag", "2a", 0, 0, 0], ["As", "2e", 0.2287, 0.25, 0.2612]], "relaxed_in": "r²SCAN+rVV10", "starting_structure": "a calculated one from the Open Quantum Materials Database"}, "ground_state": {"method": "r²SCAN+rVV10", "program": "dft", "energy_above_hull_meV_per_atom": 1, "magnetic_order": "none"}, "notes_on_the_results": {"notes": ["By Löwdin's projections, As's p orbital along the axis of Vzz holds 1.52 electrons, and the two across it 1.39 each on average. These counts move charge from anions to cations, so they compare only between sites with like neighbours, and to about 0.03 electron. In our tests an imbalance of under 0.2 electron followed the gradient poorly."]}, "run_times": {"this_property": ["r²SCAN+rVV10 single point with electric field gradients (8 atoms, 150 k-points): 28 s on 4 vCPUs (Intel Xeon).", "r²SCAN+rVV10 single point (8 atoms, 150 k-points): 32 s on 4 vCPUs (Intel Xeon).", "Together these used 4.0 vCPU-minutes."]}}